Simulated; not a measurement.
{"formula": "Na3La3PaS8", "space_group": "R-3m", "property": "relaxed structure and formation energy", "method": {"name": "r²SCAN+rVV10", "program": "dft", "known_error": "On compounds of Pa to Cm in our tests, with or without rVV10, it missed over 50 measured formation enthalpies by 0.07 to 0.08 eV per atom and 147 volumes by 2.2% on average. Its competing phases and elements may have used any of our builds. Put on one zero, their energies agreed within 0.13 meV per atom in nine of ten, but about one magnetic run in fifty ended in another state."}, "notes": ["A learned potential took the relaxation's first steps, and DFT finished it. No distortion of lower symmetry was looked for, except any that an order of spins or orbitals brings, so the crystal may be unstable against one.", "The values with spin–orbit coupling rest on a further run, with no atom moved and the spins started along c. All the others leave it out. With Pa to Cm we haven't tested the coupling's effect on the formation energy against measurement, and it can differ much between functionals and between programs.", "The hull is built from a list of measured and predicted phases of these elements, in the same method. Most of those were relaxed by a learned potential and then loosely by DFT, which in a few left the potential's cell as it was.", "In our tests the cohesive energies of Th to Cm missed by up to 1 eV per atom.", "A label such as S1 counts that element's sites, in the structure's order.", "The formation energy is relative to bcc Na, double hcp La, tetragonal Pa and orthorhombic S₈.", "Our list of phases has no other structure of this formula, so none was compared.", "Few compounds of Pa have been made, so a missing competing phase is likelier than usual.", "A partly filled 5f shell has several states in r²SCAN, and a calculation can end in one that is up to 0.1 eV per atom above the lowest, with another gap and another ranking of the magnetic orders.", "The moments on protactinium are the spins alone, without the orbital moment, which opposes the spin and is usually as large or larger. The real moments on protactinium, and their order, may be quite different, or they may vanish.", "Protactinium has no stable isotope, so this crystal is radioactive.", "With spin–orbit coupling a gap in r²SCAN+rVV10 is usually too narrow, so it needn't be nearer the real one than the gap without.", "r²SCAN+rVV10 can choose the wrong magnetic order, or give one to a crystal that really has none."], "caution": "Some of these results are doubtful; see the notes after them.", "structure": {"cell": {"a": 8.401, "c": 19.48}, "sites": [["Na", "9d", 0.5, 0, 0.5], ["La", "9e", 0.5, 0, 0], ["Pa", "3a", 0, 0, 0], ["S", "6c", 0, 0, 0.2538], ["S", "18h", 0.1582, 0.8418, 0.0765]], "relaxed_in": "r²SCAN+rVV10", "before_relaxation": {"source": "a calculated one from the Alexandria database", "space_group": "R-3m", "cell": {"a": 8.426, "c": 19.95}, "sites": [["Na", "9d", 0.5, 0, 0.5], ["La", "9e", 0.5, 0, 0], ["Pa", "3a", 0, 0, 0], ["S", "6c", 0, 0, 0.2554], ["S", "18h", 0.1574, 0.8426, 0.0741]]}}, "values": {"formation_energy_eV_per_atom": -2.07, "energy_above_hull_meV_per_atom": 50, "cohesive_energy_eV_per_atom": 5.24, "band_gap_eV": 0.47, "gap_is_direct": true, "least_direct_gap_eV": 0.47, "density_g_per_cm3": 4.07, "volume_Å3_per_atom": 26.46, "magnetic_order": "ferromagnetic", "kind_of_order_is_decided_in_this_method": false, "net_moment_μB_per_formula_unit": 1.0, "formation_energy_with_spin_orbit_eV_per_atom": -2.07, "band_gap_with_spin_orbit_eV": 0.35, "dimensions_of_bonding": 3, "is_polar": false, "nearest_neighbours_Å": {"Pa–S": 2.74, "La–S": 2.88, "Na–S": 2.95}, "neighbours": {"Na": "6 S (4 at 2.95 and 2 at 2.96 Å) [NaS₆ octahedron, angles 85 to 95°]", "La": "6 S (2 at 2.88 and 4 at 2.90 Å) [LaS₆ octahedron, angles 81 to 99°]", "Pa": "6 S at 2.74 Å [PaS₆ octahedron, angles 87 to 93°]", "S1": "3 La at 2.88 Å and 3 Na at 2.96 Å", "S2": "1 Pa at 2.74 Å, 2 La at 2.90 Å and 2 Na at 2.95 Å"}, "lowest_mixture_of_other_formulas": [{"formula": "NaLa5S8", "space_group": "I-4", "share_of_atoms": 0.467, "formation_energy_eV_per_atom": -2.44, "structure_is_by_analogy": true}, {"formula": "Na2PaS3", "space_group": "C2/m", "share_of_atoms": 0.4, "formation_energy_eV_per_atom": -1.742, "structure_is_by_analogy": true}, {"formula": "NaLaS2", "space_group": "R-3m", "share_of_atoms": 0.133, "formation_energy_eV_per_atom": -2.132, "structure_is_from": "the Materials Project"}], "energy_above_that_mixture_meV_per_atom": 50}, "notes_on_the_results": {"notes": ["Another state ties with parallel spins, which are shown by convention.", "Through its 6 S, Na shares edges with 4 Na, 4 La and 2 Pa, and corners with 6 La. Through its 6 S, La shares edges with 4 Na, 4 La and 2 Pa, and corners with 6 Na. Through its 6 S, Pa shares edges with 6 Na and 6 La.", "The magnetic order is undecided, since the lowest states are too close to rank with confidence. The spins lie 8.1 Å or more apart and hardly couple, so they would be paramagnetic at all but the lowest temperatures.", "The gap depends on the order: in r²SCAN+rVV10 and on the same k-points, another state, with opposed spins and no net moment, has a gap that is 0.06 eV wider.", "The band gap is direct, at Γ. Both edges of the gap belong to the majority spin. r²SCAN puts the filled 5f levels of protactinium too high and the empty ones too low, so the real gap may be much wider than r²SCAN's.", "Spin–orbit coupling changes the gap by at most a third, and on average narrows the direct gaps by under a third of the least one, so the bands are taken not to be inverted by it."]}, "run_times": {"relaxation_and_ground_state": ["The learned potential PET-MAD, first guess at the structure, which DFT may not use (15 atoms): 13 s on 4 vCPUs (AMD EPYC).", "r²SCAN+rVV10 single point, 4 runs (15 atoms): from 9 s (3×3×3 k-mesh, light settings) to 25 s (3×3×3 k-mesh, spin-polarised) on 4 vCPUs (Intel Xeon), summing to 71 s.", "r²SCAN+rVV10 single point, 7 runs (spin-polarised): from 11 s (15 atoms, 4×4×4 k-mesh, light settings) to 26 s (30 atoms, 32 k-points, light settings) on 16 vCPUs, summing to 2.0 min.", "r²SCAN+rVV10 relaxation (15 atoms, 4×4×4 k-mesh, spin-polarised, 5 steps): 25 s on 16 vCPUs (Intel Xeon).", "r²SCAN+rVV10 single point with band energies, 3 runs (15 atoms, spin-polarised): from 10 s (3×3×3 k-mesh, bands at 11 k-points) to 48 s (128 k-points, bands at 60 k-points) on 16 vCPUs (Intel Xeon), summing to 78 s.", "r²SCAN+rVV10+SOC single point with band energies, 2 runs (15 atoms, 3×3×3 k-mesh): 28 s (with a search for the band edges over many further k-points) and 34 s (bands at 11 k-points) on 16 vCPUs (Intel Xeon).", "Together these used 82 vCPU-minutes."]}}